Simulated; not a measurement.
{"formula": "Ca2GeO4", "space_group": "Pnma", "property": "dielectric response", "method": {"name": "r²SCAN perturbation theory, at 0 K", "program": "dft", "known_error": "In our tests against measurements, in r²SCAN, electronic permittivities of main-group and closed-shell compounds were typically 4% too high (65 crystals), and static ones under 20 were 4% off (85, mostly measured at room temperature)."}, "notes": ["The indices and the reflectance, at normal incidence, hold well below the gap and above the vibrations, and the polarisability is by Clausius and Mossotti's relation. A single permittivity is a mean over directions, and the single index and the reflectance follow from the mean electronic permittivity. The principal indices are listed lowest first, and the birefringence is their spread.", "Tensors have x along a and y in the plane of a and b, and a Born tensor is that of the atom at its site's listed position, with a row for each direction of the field. An element's sites are numbered in the structure's order.", "The listed frequencies are harmonic, at Γ and transverse, with each degenerate set given once. Stability away from Γ wasn't calculated.", "The remaining notes are on the crystal's structure and ground state.", "The gap in r²SCAN is typically 20 to 30% too narrow, by our tests."], "caution": "The crystal's structure or ground state is in some doubt; see the notes after the results.", "values": {"static_permittivity": 7.82, "electronic_permittivity": 3.01, "ionic_permittivity": 4.82, "refractive_index": 1.73, "principal_refractive_indices": [1.711, 1.733, 1.758], "birefringence": 0.047, "reflectance_below_the_gap": 0.072, "electronic_polarisability_Å3_per_formula_unit": 9.67, "static_permittivity_tensor": [[8.08, 0, 0], [0, 7.76, 0], [0, 0, 7.62]], "electronic_permittivity_tensor": [[2.93, 0, 0], [0, 3.0, 0], [0, 0, 3.09]], "born_charges_e": [{"site": "Ca1", "mean": 2.32, "tensor": [[1.96, -0.41, 0.13], [-0.39, 2.38, -0.3], [0, -0.04, 2.61]]}, {"site": "Ca2", "mean": 2.39, "tensor": [[2.67, 0, 0.06], [0, 2.4, 0], [-0.07, 0, 2.1]]}, {"site": "Ge", "mean": 2.91, "tensor": [[2.65, 0, 0.03], [0, 2.89, 0], [-0.03, 0, 3.19]]}, {"site": "O1", "mean": -1.94, "tensor": [[-2.27, 0, -0.1], [0, -1.7, 0], [0.01, 0, -1.84]]}, {"site": "O2", "mean": -1.92, "tensor": [[-1.54, 0, -0.04], [0, -1.6, 0], [-0.09, 0, -2.62]]}, {"site": "O3", "mean": -1.88, "tensor": [[-1.73, 0.26, 0.09], [0.24, -2.18, -0.07], [0.02, 0.01, -1.71]]}], "infrared_active_frequencies_cm-1": [97, 128, 133, 182, 184, 186, 195, 199, 200, 218, 246, 260, 282, 283, 291, 296, 307, 315, 345, 354, 359, 372, 382, 387, 417, 419, 424, 430, 673, 674, 727, 733, 736, 741, 744], "permittivity_that_each_adds": [0.06, 0.0, 0.02, 0.0, 0.18, 0.04, 0.27, 0.0, 0.26, 0.08, 0.14, 0.21, 0.14, 0.72, 0.22, 0.03, 0.07, 0.21, 0.02, 0.07, 0.62, 0.39, 0.15, 0.01, 0.01, 0.39, 0.03, 0.01, 0.15, 0.18, 0.05, 0.02, 0.0, 0.0, 0.08], "other_optical_frequencies_cm-1": [69, 107, 111, 130, 139, 141, 142, 166, 174, 205, 216, 221, 224, 231, 233, 241, 249, 263, 265, 278, 290, 292, 302, 305, 305, 347, 352, 357, 367, 368, 380, 411, 452, 459, 460, 468, 475, 657, 662, 676, 688, 691, 731, 743, 748, 753], "highest_polar_longitudinal_frequency_cm-1": 810}, "structure": {"cell": {"a": 11.388, "b": 6.777, "c": 5.238}, "sites": [["Ca", "4a", 0, 0, 0], ["Ca", "4c", 0.2204, 0.25, 0.4923], ["Ge", "4c", 0.4039, 0.25, 0.9303], ["O", "4c", 0.0462, 0.25, 0.7125], ["O", "4c", 0.4072, 0.25, 0.2633], ["O", "8d", 0.1637, 0.5438, 0.2837]], "relaxed_in": "r²SCAN", "starting_structure": "a measured one from the Crystallography Open Database"}, "ground_state": {"method": "r²SCAN", "program": "dft", "energy_above_hull_meV_per_atom": 0, "magnetic_order": "none"}, "notes_on_the_results": {"notes": ["Of the 4.82 that the ions add to the mean permittivity, 0.72 comes from the vibration at 283 cm⁻¹ (kinetic energy 66% Ca, 24% O and 10% Ge), 0.62 from that at 359 cm⁻¹ (81% O) and 0.39 from that at 419 cm⁻¹ (75% O and 20% Ge). The lowest vibration that adds 0.1 or more is at 184 cm⁻¹ (71% Ca and 22% Ge), and adds 0.18. The polar vibrations' mean frequency, weighted by what each adds and taken over inverse squares, is 289 cm⁻¹. That leaves out those under 184 cm⁻¹, which together add only 0.08.", "The lowest optical vibration's kinetic energy is 54% Ca, 23% Ge and 23% O, and the highest one's 82% O and 17% Ge.", "The structure's symmetry forbids piezoelectricity.", "The remaining notes are on the crystal's structure and ground state.", "Learned potentials relaxed some other structures of this formula and put them higher, and DFT didn't calculate them, so one may still be lower."]}, "run_times": {"this_property": ["r²SCAN DFPT Γ-point phonons, permittivity and Born charges with their ground state (28 atoms, 24 k-points, 96-point k-mesh for the field's response in a reduced basis): 12 min on 16 vCPUs (Intel Xeon)."]}}